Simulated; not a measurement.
{"formula": "Mg6InGa3", "space_group": "P2_1/m", "property": "orbital make-up of the electronic states", "method": {"name": "r²SCAN, with Löwdin's projections of the states", "program": "our DFT code", "known_error": "In our tests on 61 crystals, our DFT code and VASP agreed within 0.05 eV on a centre and 1 point on a share nine times in ten, but another choice of orbitals often changes a share by 10 to 60% of itself, and typically moves a centre by 0.1 eV, or by 0.3 for an early metal's d and 0.7 for a metal's p."}, "notes": ["Our DFT code projects the states on free atoms' orbitals, made orthogonal by Löwdin's method, and our own script averages over energy, so counts and shares are approximate.", "A shell's centre is the mean energy of the middle 80% of its filled states, over all its element's atoms, and its marks are the means around their 10% and 90% points. Its count includes its share of the bonds, so a formally empty shell has one too.", "Energies are from the Fermi level, and states are counted down to −17 eV. A shell may have gaps between its marks, so its centre is a mean and needn't be a level. Weight in a distant band can pull a mark far out, and the centre too.", "Densities of states are of both spins, and are converged to about 5%, except beside narrow peaks and in dips. Those at the Fermi level are averaged over about 0.1 eV, so beside a steep edge they take in its tail.", "The rest of the states lies in shells that aren't named, such as most elements' outer s, or in no orbital, as between the atoms. Most metals' empty p shells aren't projected on, so their neighbours' counts and shares take in part of that weight.", "These states are calculated without spin–orbit coupling, which would split In 5p."], "values": {"filled_shells": {"In 5s": {"electrons_per_atom": 1.5, "centre_eV": -5.51, "lower_mark_eV": -8.2, "upper_mark_eV": -1.6}, "In 5p": {"electrons_per_atom": 3.1, "centre_eV": -2.82, "lower_mark_eV": -6.3, "upper_mark_eV": -0.5}, "Ga 4s": {"electrons_per_atom": 1.6, "centre_eV": -6.01, "lower_mark_eV": -8.8, "upper_mark_eV": -1.7}, "Ga 4p": {"electrons_per_atom": 3.0, "centre_eV": -2.9, "lower_mark_eV": -6.7, "upper_mark_eV": -0.6}}, "states_at_the_fermi_level_per_eV_per_atom": 0.36, "mean_states_per_eV_per_atom_in_ranges_from_the_fermi_level": {"−1.5 to 0 eV": 0.35, "−0.3 to 0 eV": 0.35, "0 to 0.3 eV": 0.34, "0 to 1.5 eV": 0.36}, "shares_at_the_fermi_level_percent": {"Ga 4p": 38, "In 5p": 15, "Ga 4s": 7, "In 5s": 2, "the rest": 37}, "states_at_the_fermi_level_per_eV_per_atom_of_its_element": {"In 5s": 0.081, "In 5p": 0.54, "Ga 4s": 0.086, "Ga 4p": 0.45}}, "structure": {"cell": {"a": 9.473, "b": 4.368, "c": 9.691, "beta": 92.03}, "sites": [["Mg", "2e", 0.0328, 0.25, 0.3965], ["Mg", "2e", 0.2303, 0.25, 0.9802], ["Mg", "2e", 0.3412, 0.25, 0.2943], ["Mg", "2e", 0.4451, 0.25, 0.5957], ["Mg", "2e", 0.6702, 0.25, 0.2171], ["Mg", "2e", 0.8739, 0.25, 0.8063], ["In", "2e", 0.5554, 0.25, 0.9004], ["Ga", "2e", 0.1568, 0.25, 0.6738], ["Ga", "2e", 0.7472, 0.25, 0.5178], ["Ga", "2e", 0.9548, 0.25, 0.0998]], "relaxed_in": "r²SCAN", "starting_structure": "a calculated one from the Alexandria database"}, "ground_state": {"method": "r²SCAN", "program": "our DFT code", "energy_above_hull_meV_per_atom": 47, "magnetic_order": "none"}, "notes_on_the_results": {"notes": ["Within 1.5 eV of the Fermi level the density of states, per eV and atom and averaged over about 0.1 eV, is highest (0.39) at +1.45 eV. Within 1.5 eV of the Fermi level it is lowest (0.32) at +0.35 eV."]}, "run_times": {"this_property": ["Our DFT code, r²SCAN single point with density of states (20 atoms, 128 k-points, 735-point k-mesh for the density of states): 65 s on 16 vCPUs (AMD EPYC)."]}}